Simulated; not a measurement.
{"formula": "Li2IrO3", "space_group": "C2/c", "property": "effective masses", "method": {"name": "r²SCAN without spin–orbit coupling or phonons, as the bare bands' conductivity masses, averaged over each edge's carriers at 300 K", "program": "The DFT code and BoltzTraP2 26.3.1", "known_error": "We have no test on bands as narrow as its electrons' and holes', whose masses depend strongly on the functional, and whose real carriers often hop as small polarons."}, "notes": ["A carrier's mass is the harmonic mean over directions.", "The distance to the next band is the least at one k-point, among the states within 0.1 eV of the edge.", "Spin–orbit coupling on its heavy atoms can change the masses markedly.", "Values are capped at 50 mₑ. A heavier mass is only rough, and the interpolation's noise can make it far too light.", "Coordinates of k are in the reciprocal axes of the conventional cell."], "caution": "Some of these results are doubtful; see the notes after them.", "structure": {"cell": {"a": 5.875, "b": 8.089, "c": 9.289, "beta": 105.73}, "sites": [["Li", "8f", 0.0723, 0.1171, 0.4065], ["Li", "8f", 0.2453, 0.1396, 0.7444], ["Ir", "8f", 0.0762, 0.3888, 0.9234], ["O", "8f", 0.0835, 0.3621, 0.4118], ["O", "8f", 0.1019, 0.1423, 0.9203], ["O", "8f", 0.2265, 0.3909, 0.7537]], "relaxed_in": "r²SCAN", "starting_structure": "a calculated one from the Materials Project"}, "values": {"electron_mass_mₑ": 13, "electron_masses_by_direction_mₑ": {"along b": 5.9, "at 15° from c": 18, "at 15° from the normal to the bc plane": "over 50"}, "electron_density_of_states_mass_mₑ": 18, "effective_density_of_conduction_states_at_300_K_per_cm3": 1.9e+21, "conduction_bottom_at": "near k = (0, 0.55, 0)", "distance_to_the_next_conduction_band_eV": 0.0, "hole_mass_mₑ": 13, "hole_masses_by_direction_mₑ": {"at 7° from c": 7.8, "at 7° from the normal to the bc plane": 16, "along b": 22}, "hole_density_of_states_mass_mₑ": 17, "effective_density_of_valence_states_at_300_K_per_cm3": 1.8e+21, "valence_top_at": "zone-boundary point k = (0, 1, 0)", "distance_to_the_next_valence_band_eV": 0.0}, "ground_state": {"method": "r²SCAN", "program": "dft", "energy_above_hull_meV_per_atom": 0, "magnetic_order": "none"}, "notes_on_the_results": {"notes": ["Electrons, whose edge lies at a point near k = (0, 0.55, 0): 5.86 mₑ along b, 17.7 at 15° from c and 96 at 15° from the normal to the bc plane, with a harmonic mean of 12.6. Their density-of-states mass, with all bands and valleys, is 17.7 mₑ. At the edge's own wavevector, the next band lies 0.09 eV higher. Among the states within 0.1 eV of the edge, that vertical distance falls to zero.", "HSE06 puts the valence top near k = (0.51, 0, 0.12), so the holes' masses may differ from these.", "The gap of these bands, 0.62 eV, is well under HSE06's with spin–orbit coupling, 1.55, so their edges may be other states than the real ones, or have other shapes.", "The remaining notes are on the crystal's structure and ground state.", "The crystal's relaxation began in space group Fddd with 24 atoms in the primitive cell, and didn't keep that symmetry.", "In our tests on compounds of Rh, Ir, Pd, Pt or Au with oxygen or a halogen, so narrow a gap in r²SCAN was typically 45 to 65% narrower than HSE06's, which may itself be too wide."]}, "run_times": {"this_property": ["r²SCAN single point with band energies, 6 runs (24 atoms, 120 k-points): from 34 s (bands at 121 k-points) to 3.6 min (bands at 303 k-points) on 4 vCPUs (Intel Xeon), summing to 12 min.", "BoltzTraP2, band interpolation and Boltzmann transport (24 atoms, 6 bands, 472 irreducible k-points): 9 s on 4 vCPUs (AMD EPYC).", "Together these used 49 vCPU-minutes."]}}